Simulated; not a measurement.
{"formula": "TlMnCrSe3", "space_group": "P2_1/m", "property": "magnetic ground state among collinear orders", "method": {"name": "r²SCAN", "program": "dft", "known_error": "On insulators without a U in our tests, it told rightly whether a magnet has a net moment or is an antiferromagnet in 124 of 135, missed measured ordered moments by 0.4 μB on average, and gave an order to 9 of 22 that really have none. Its competing phases and elements may have used any of our builds. Put on one zero, their energies agreed within 0.13 meV per atom in nine of ten, but about one magnetic run in fifty ended in another state."}, "notes": ["The moments are spins alone, and a site's is that within a sphere whose radius is about 0.4 of its atom's shortest bond.", "A label such as Se1 counts that element's sites, in the structure's order.", "The values with spin–orbit coupling rest on a further run, with no atom moved and the spins started along c. All the others leave it out."], "caution": "Some of these results are doubtful; see the notes after them.", "structure": {"cell": {"a": 8.352, "b": 3.862, "c": 9.792, "beta": 111.62}, "sites": [["Tl", "2e", 0.2684, 0.25, 0.2569], ["Mn", "2e", 0.4265, 0.25, 0.8858], ["Cr", "2e", 0.8244, 0.25, 0.3591], ["Se", "2e", 0.3789, 0.25, 0.6245], ["Se", "2e", 0.7345, 0.25, 0.0632], ["Se", "2e", 0.9699, 0.25, 0.6324]], "relaxed_in": "r²SCAN", "starting_structure": "a calculated one from the Open Quantum Materials Database"}, "values": {"magnetic_order": "antiferromagnetic", "kind_of_order_is_decided_in_this_method": true, "net_moment_μB_per_formula_unit": 0.0, "site_moments_μB": {"Mn": [3.99, -3.99], "Cr": [2.92, -2.92], "Se1": [0.08, -0.08], "Se2": [0.05, -0.05], "Se3": [0.16, -0.16]}, "with_spin_orbit": {"sizes_of_spin_moments_μB": {"Mn": 3.98, "Cr": 2.91, "Se": {"from": 0.05, "to": 0.16}}}, "without_it_on_the_same_k_points": {"sizes_of_spin_moments_μB": {"Mn": 3.99, "Cr": 2.91, "Se": {"from": 0.05, "to": 0.16}}}, "list_of_orders": [{"order": "spins opposed in all of the Mn–Mn pairs at 3.00 Å, all of the Cr–Mn pairs at 3.32 Å, none of the Cr–Cr pairs at 3.68 Å and none of the Cr–Mn pairs at 6.89 Å", "energy_meV_per_magnetic_atom": -156}, {"order": "the ground state's order (spins opposed in all of the Mn–Mn pairs at 3.00 Å, all of the Cr–Mn pairs at 3.32 Å, none of the Cr–Cr pairs at 3.68 Å and all of the Cr–Mn pairs at 6.89 Å)", "energy_meV_per_magnetic_atom": -156}, {"order": "spins opposed in all of the Mn–Mn pairs at 3.00 Å, all of the Cr–Mn pairs at 3.32 Å, all of the Cr–Cr pairs at 3.68 Å and none of the Cr–Mn pairs at 6.89 Å", "energy_meV_per_magnetic_atom": -137}, {"order": "Cr opposed to Mn (spins opposed in none of the Mn–Mn pairs at 3.00 Å, all of the Cr–Mn pairs at 3.32 Å, none of the Cr–Cr pairs at 3.68 Å and all of the Cr–Mn pairs at 6.89 Å)", "energy_meV_per_magnetic_atom": -52}, {"order": "parallel spins", "energy_meV_per_magnetic_atom": 0}]}, "ground_state": {"method": "r²SCAN", "program": "dft", "energy_above_hull_meV_per_atom": 18}, "notes_on_the_results": {"notes": ["By their coarse meshes of k-points, the list's energies can be several meV off.", "Spins are opposed in all of the Mn–Mn pairs at 2.87 Å and in all of the Cr–Mn pairs at 3.19 Å.", "This is the lowest state found from 26 collinear starts. The list's distances and energies, per Mn or Cr atom, are from rougher runs with fewer k-points, on the structure relaxed from parallel spins. With the two compared states relaxed and with the full k-points, this state lies 192 meV per Mn or Cr atom below parallel spins. The order that is lowest in the list has no final run to set against this one, so the pattern of the opposed spins is in doubt. The list leaves out further states, from −137 up.", "Without a U, the gap in r²SCAN of a compound with moments on an open d shell can be several times too narrow."]}}